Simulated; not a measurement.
{"formula": "BaCe(PO4)2", "space_group": "C2/c", "property": "electric field gradients and quadrupole couplings", "method": {"name": "r²SCAN", "program": "dft", "known_error": "In our tests on 74 crystals, 83 quadrupole couplings of various elements lay typically 10% from the measured ones, and within 25% four times in five, though small ones can be far off."}, "notes": ["The gradients are for atoms at rest. Vzz is the tensor's principal value of largest size. A coupling is the size of eQVzz/h, for the isotope's tabulated quadrupole moment Q (Stone, IAEA, INDC(NDS)-0833, 2021). A site's number counts its element's sites in the structure's order.", "Spin–orbit coupling is left out, which can move the gradients at and beside Ce. In our tests it moved some heavy elements' by next to nothing, and Bi's in Bi₂Se₃ by over half.", "The remaining notes are on the crystal's structure and ground state.", "The gap in r²SCAN is typically 20 to 30% too narrow, by our tests."], "caution": "Some of these results are doubtful; see the notes after them.", "values": {"sites": {"Ba": {"Vzz_1e21_V_per_m2": -9.13, "asymmetry": 0.38, "isotope": "137Ba", "quadrupole_coupling_size_MHz": 52.1, "highest_NQR_line_MHz": 26.7}, "Ce": {"Vzz_1e21_V_per_m2": 12.8, "asymmetry": 0.06}, "P": {"Vzz_1e21_V_per_m2": -0.67, "asymmetry": 0.81}, "O1": {"Vzz_1e21_V_per_m2": 7.05, "asymmetry": 0.54, "Vzz_axis": "towards a neighbouring P", "isotope": "17O", "quadrupole_coupling_size_MHz": 4.36, "highest_NQR_line_MHz": 1.25}, "O2": {"Vzz_1e21_V_per_m2": 7.88, "asymmetry": 0.16, "Vzz_axis": "towards a neighbouring P", "isotope": "17O", "quadrupole_coupling_size_MHz": 4.88, "highest_NQR_line_MHz": 1.46}, "O3": {"Vzz_1e21_V_per_m2": 7.34, "asymmetry": 0.35, "Vzz_axis": "towards a neighbouring P", "isotope": "17O", "quadrupole_coupling_size_MHz": 4.54, "highest_NQR_line_MHz": 1.33}, "O4": {"Vzz_1e21_V_per_m2": 6.78, "asymmetry": 0.24, "Vzz_axis": "towards a neighbouring P", "isotope": "17O", "quadrupole_coupling_size_MHz": 4.2, "highest_NQR_line_MHz": 1.25}}}, "structure": {"cell": {"a": 12.681, "b": 5.389, "c": 9.484, "beta": 102.26}, "sites": [["Ba", "4c", 0.25, 0.25, 0], ["Ce", "4e", 0, 0.175, 0.25], ["P", "8f", 0.0892, 0.2647, 0.6098], ["O", "8f", 0.0294, 0.1845, 0.9093], ["O", "8f", 0.108, 0.479, 0.1816], ["O", "8f", 0.1238, 0.2803, 0.4637], ["O", "8f", 0.1533, 0.0582, 0.7044]], "relaxed_in": "r²SCAN", "starting_structure": "a guess, made by putting other elements into another crystal's structure, and relaxing or resizing it with learned potentials"}, "ground_state": {"method": "r²SCAN", "program": "dft", "energy_above_hull_meV_per_atom": 0, "magnetic_order": "none"}, "notes_on_the_results": {"notes": ["By Löwdin's projections, O1's p orbital along the axis of Vzz holds 1.56 electrons, and the two across it 1.73 each on average; O2's p orbital along the axis of Vzz holds 1.53 electrons, and the two across it 1.74 each on average; O3's p orbital along the axis of Vzz holds 1.54 electrons, and the two across it 1.73 each on average. These counts move charge from anions to cations, so they compare only between sites with like neighbours, and to about 0.03 electron. In our tests such counts followed large changes of a gradient, but not always those of about 10%.", "Where the asymmetry is near 1, Vzz's sign and axis say little."]}, "run_times": {"this_property": ["r²SCAN single point with electric field gradients (24 atoms, 120 k-points): 14 s on 16 vCPUs (Intel Xeon).", "r²SCAN single point (24 atoms, 120 k-points): 25 s on 16 vCPUs (Intel Xeon).", "Together these used 10 vCPU-minutes."]}}